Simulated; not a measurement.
{"formula": "CuGaRhS4", "space_group": "P4_122", "property": "electric field gradients and quadrupole couplings", "method": {"name": "r²SCAN", "program": "dft", "known_error": "In our tests on 74 crystals, 83 quadrupole couplings of various elements lay typically 10% from the measured ones, and within 25% four times in five, though small ones can be far off."}, "notes": ["The gradients are for atoms at rest. Vzz is the tensor's principal value of largest size. A coupling is the size of eQVzz/h, for the isotope's tabulated quadrupole moment Q (Stone, IAEA, INDC(NDS)-0833, 2021). A site's number counts its element's sites in the structure's order."], "caution": "Some of these results are doubtful; see the notes after them.", "structure": {"cell": {"a": 7, "c": 9.919}, "sites": [["Cu", "4c", 0.2574, 0.2574, 0.375], ["Ga", "4a", 0, 0.2454, 0], ["Rh", "4b", 0.5, 0.2466, 0], ["S", "8d", 0.0141, 0.2573, 0.7526], ["S", "8d", 0.2559, 0.4822, 0.988]], "relaxed_in": "r²SCAN", "starting_structure": "a calculated one from the Open Quantum Materials Database"}, "values": {"sites": {"Cu": {"Vzz_1e21_V_per_m2": 0.45, "asymmetry": 0.46, "Vzz_axis": "at 37° to its shortest bond (to S)", "isotope": "63Cu", "quadrupole_coupling_size_MHz": 2.4, "highest_NQR_line_MHz": 1.24}, "Ga": {"Vzz_1e21_V_per_m2": -1.39, "asymmetry": 0.75, "isotope": "69Ga", "quadrupole_coupling_size_MHz": 5.77, "highest_NQR_line_MHz": 3.14}, "Rh": {"Vzz_1e21_V_per_m2": 1.65, "asymmetry": 0.7}, "S1": {"Vzz_1e21_V_per_m2": 3.55, "asymmetry": 0.68, "isotope": "33S", "quadrupole_coupling_size_MHz": 5.96, "highest_NQR_line_MHz": 3.2}, "S2": {"Vzz_1e21_V_per_m2": -3.59, "asymmetry": 0.28, "isotope": "33S", "quadrupole_coupling_size_MHz": 6.02, "highest_NQR_line_MHz": 3.05}}}, "ground_state": {"method": "r²SCAN", "program": "dft", "energy_above_hull_meV_per_atom": 61, "magnetic_order": "none"}, "notes_on_the_results": {"notes": ["At Cu, a coarser mesh of k-points changes the gradient by 8%.", "By Löwdin's projections, Cu's d orbitals hold 9.64 electrons, and dxy + dx²−y² − (dxz + dyz)/2 − dz² is +0.02, with z along the axis of Vzz. These counts move charge from anions to cations, so they compare only between sites with like neighbours, and to about 0.03 electron. A positive imbalance makes Vzz more positive, but uneven p orbitals, which aren't counted, often outweigh it.", "At Ga, Rh, S1 and S2, a coarser mesh of k-points may change the gradient by up to a quarter, or by 0.04 × 10²¹ V/m² where it is small.", "The remaining notes are on the crystal's structure and ground state.", "The ground state's Fermi level lies about 0.2 eV below a gap of about 1.5 eV, with 4 holes between them for every 28 atoms."]}, "run_times": {"this_property": ["r²SCAN single point with electric field gradients, 2 runs (28 atoms): 16 s (108 k-points) and 23 s (216 k-points) on 16 vCPUs (AMD EPYC).", "r²SCAN single point (28 atoms, 245 k-points): 44 s on 16 vCPUs (AMD EPYC).", "Together these used 22 vCPU-minutes."]}}